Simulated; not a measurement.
{"formula": "AgMnSnTe3", "space_group": "P2_1/m", "property": "Mössbauer parameters", "of": {"nucleus": "119Sn"}, "method": {"name": "r²SCAN+rVV10", "program": "dft", "known_error": "In our tests its isomer shifts missed 27 measured ones by 0.12 mm/s on average, and its splittings were typically a quarter off, and too large for tin(II)."}, "notes": ["The parameters are for atoms at rest. Velocities are for the γ ray of 23.87 keV. The splitting has the sign of eQVzz, for the excited level's tabulated quadrupole moment Q of −132 mb (Stone, IAEA, INDC(NDS)-0833, 2021).", "The hyperfine field rests on the calculated magnetic order, leaves out its orbital and dipolar parts, and isn't given as a value. At Sb in Pd₂MnSb it was 15% too large (Phys. Rev. C 13, OSTI 7362589).", "The isomer shift is against CaSnO₃ or SnO₂, from the density at the nucleus by a straight line that is fitted to the measured shifts of 27 sites. How well it ranks similar crystals hasn't been tested.", "Spin–orbit coupling is left out, which can move the gradients at and beside Sn and Te. In our tests it moved some heavy elements' by next to nothing, and Bi's in Bi₂Se₃ by over half.", "The gradients are those of the magnetic state, whose order, uneven filling of the orbitals or slight distortion can give a site a gradient or an asymmetry that the structure's symmetry forbids.", "The remaining notes are on the crystal's structure and ground state.", "A non-collinear magnetic order, of which none was calculated, may be lower.", "r²SCAN+rVV10 can give a metal moments that are too large, or that the real one lacks, and can choose the wrong order."], "structure": {"cell": {"a": 7.851, "b": 4.052, "c": 10.841, "beta": 107.08}, "sites": [["Ag", "2e", 0.0906, 0.25, 0.0993], ["Mn", "2e", 0.6993, 0.25, 0.632], ["Sn", "2e", 0.3103, 0.25, 0.8118], ["Te", "2e", 0.0604, 0.25, 0.3465], ["Te", "2e", 0.5444, 0.25, 0.3615], ["Te", "2e", 0.7033, 0.25, 0.9766]], "relaxed_in": "r²SCAN+rVV10", "starting_structure": "a calculated one from the Alexandria database"}, "values": {"sites": {"Sn": {"isomer_shift_mm_per_s": 3.39, "quadrupole_splitting_mm_per_s": -0.39, "Vzz_1e21_V_per_m2": 4.68, "asymmetry": 0.22, "Vzz_axis": "at 41° to its shortest bond (to Te)", "contact_hyperfine_field_T": null}}}, "ground_state": {"method": "r²SCAN+rVV10", "program": "dft", "energy_above_hull_meV_per_atom": 87, "magnetic_order": "ferromagnetic"}, "notes_on_the_results": {"notes": ["At Sn the calculation gives a contact hyperfine field of −71.1 T, counted as positive along the crystal's net spin moment.", "By Löwdin's projections, Sn's valence shell holds 1.86 s and 1.94 p electrons, of which the p orbital along the axis of Vzz holds 0.63 electrons, and the two across it 0.66 each on average. These counts move charge from anions to cations, so they compare only between sites with like neighbours, and to about 0.03 electron. In our tests an imbalance of under 0.2 electron followed the gradient poorly. In a few test crystals an s electron was worth about +3.6 mm/s of shift, and a p electron −0.4."]}, "run_times": {"this_property": ["r²SCAN+rVV10 single point with electric field gradients, 2 runs (12 atoms, spin-polarised): 96 s (280 k-points) and 3.0 min (560 k-points) on 16 vCPUs.", "r²SCAN+rVV10 single point (12 atoms, 280 k-points, spin-polarised): 2.4 min on 16 vCPUs (Intel Xeon).", "Together these used 1.9 vCPU-hours."]}}